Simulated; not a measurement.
{"formula": "C8H12O4", "space_group": "P-1", "property": "electric field gradients and quadrupole couplings", "method": {"name": "r²SCAN+rVV10", "program": "dft", "known_error": "In our tests on 74 crystals, 83 quadrupole couplings of various elements lay typically 10% from the measured ones, and within 25% four times in five, though small ones can be far off."}, "notes": ["The gradients are for atoms at rest. Vzz is the tensor's principal value of largest size. A coupling is the size of eQVzz/h, for the isotope's tabulated quadrupole moment Q (Stone, IAEA, INDC(NDS)-0833, 2021). A site's number counts its element's sites in the structure's order.", "Our tests had no ²H. Where water or a CH₃, NH₃ or NH₄ group turns, a measured coupling is an average, and can be far smaller.", "The remaining notes are on the crystal's structure and ground state.", "In a crystal of molecules, the gap in r²SCAN+rVV10 was typically 35 to 45% narrower than by G₀W₀ in our tests."], "caution": "Some of these results are doubtful; see the notes after them.", "values": {"sites": {"C1": {"Vzz_1e21_V_per_m2": 0.86, "asymmetry": 0.59}, "C2": {"Vzz_1e21_V_per_m2": 3.82, "asymmetry": 0.96}, "C3": {"Vzz_1e21_V_per_m2": 3.03, "asymmetry": 0.2}, "C4": {"Vzz_1e21_V_per_m2": 5.06, "asymmetry": 0.27}, "C5": {"Vzz_1e21_V_per_m2": -1.21, "asymmetry": 0.51}, "C6": {"Vzz_1e21_V_per_m2": 0.8, "asymmetry": 1.0}, "C7": {"Vzz_1e21_V_per_m2": 3.69, "asymmetry": 0.11}, "C8": {"Vzz_1e21_V_per_m2": 0.48, "asymmetry": 0.51}, "H1": {"Vzz_1e21_V_per_m2": 2.74, "asymmetry": 0.03, "isotope": "2H", "quadrupole_coupling_size_MHz": 0.19, "highest_NQR_line_MHz": 0.144}, "H2": {"Vzz_1e21_V_per_m2": 2.77, "asymmetry": 0.03, "isotope": "2H", "quadrupole_coupling_size_MHz": 0.192, "highest_NQR_line_MHz": 0.145}, "H3": {"Vzz_1e21_V_per_m2": 3.27, "asymmetry": 0.18, "isotope": "2H", "quadrupole_coupling_size_MHz": 0.226, "highest_NQR_line_MHz": 0.18}, "H4": {"Vzz_1e21_V_per_m2": 2.69, "asymmetry": 0.03, "isotope": "2H", "quadrupole_coupling_size_MHz": 0.186, "highest_NQR_line_MHz": 0.141}, "H5": {"Vzz_1e21_V_per_m2": 2.64, "asymmetry": 0.07, "isotope": "2H", "quadrupole_coupling_size_MHz": 0.183, "highest_NQR_line_MHz": 0.14}, "H6": {"Vzz_1e21_V_per_m2": 2.83, "asymmetry": 0.03, "isotope": "2H", "quadrupole_coupling_size_MHz": 0.196, "highest_NQR_line_MHz": 0.148}, "H7": {"Vzz_1e21_V_per_m2": 2.7, "asymmetry": 0.07, "isotope": "2H", "quadrupole_coupling_size_MHz": 0.187, "highest_NQR_line_MHz": 0.143}, "H8": {"Vzz_1e21_V_per_m2": 3.19, "asymmetry": 0.16, "isotope": "2H", "quadrupole_coupling_size_MHz": 0.22, "highest_NQR_line_MHz": 0.174}, "H9": {"Vzz_1e21_V_per_m2": 2.79, "asymmetry": 0.03, "isotope": "2H", "quadrupole_coupling_size_MHz": 0.193, "highest_NQR_line_MHz": 0.146}, "H10": {"Vzz_1e21_V_per_m2": 2.71, "asymmetry": 0.01, "isotope": "2H", "quadrupole_coupling_size_MHz": 0.187, "highest_NQR_line_MHz": 0.141}, "H11": {"Vzz_1e21_V_per_m2": 2.76, "asymmetry": 0.01, "isotope": "2H", "quadrupole_coupling_size_MHz": 0.19, "highest_NQR_line_MHz": 0.143}, "H12": {"Vzz_1e21_V_per_m2": 2.81, "asymmetry": 0.02, "isotope": "2H", "quadrupole_coupling_size_MHz": 0.194, "highest_NQR_line_MHz": 0.147}, "O1": {"Vzz_1e21_V_per_m2": 14.2, "asymmetry": 0.33, "Vzz_axis": "at 34° to its shortest bond (to C)", "isotope": "17O", "quadrupole_coupling_size_MHz": 8.77, "highest_NQR_line_MHz": 2.58}, "O2": {"Vzz_1e21_V_per_m2": -16.1, "asymmetry": 0.99, "isotope": "17O", "quadrupole_coupling_size_MHz": 9.99, "highest_NQR_line_MHz": 2.65}, "O3": {"Vzz_1e21_V_per_m2": -13.4, "asymmetry": 0.23, "Vzz_axis": "at 87° to its shortest bond (to C)", "isotope": "17O", "quadrupole_coupling_size_MHz": 8.3, "highest_NQR_line_MHz": 2.46}, "O4": {"Vzz_1e21_V_per_m2": -15.4, "asymmetry": 0.95, "Vzz_axis": "at 87° to the line to its nearest atom, an H", "isotope": "17O", "quadrupole_coupling_size_MHz": 9.54, "highest_NQR_line_MHz": 2.54}}}, "structure": {"cell": {"a": 5.811, "b": 7.289, "c": 9.81, "alpha": 83.95, "beta": 77.49, "gamma": 73.97}, "sites": [["C", "2i", 0.0841, 0.3719, 0.2115], ["C", "2i", 0.1063, 0.6605, 0.8589], ["C", "2i", 0.1829, 0.8787, 0.2153], ["C", "2i", 0.1959, 0.0572, 0.1182], ["C", "2i", 0.29, 0.1882, 0.1955], ["C", "2i", 0.3475, 0.0727, 0.33], ["C", "2i", 0.387, 0.8654, 0.2957], ["C", "2i", 0.391, 0.722, 0.4188], ["H", "2i", -0.0001, 0.5934, 0.6801], ["H", "2i", 0.141, 0.4968, 0.1599], ["H", "2i", 0.1597, 0.1244, 0.7347], ["H", "2i", 0.1938, 0.1081, 0.4179], ["H", "2i", 0.2226, 0.7515, 0.1549], ["H", "2i", 0.2309, 0.768, 0.5011], ["H", "2i", 0.3069, 0.0205, 0.0158], ["H", "2i", 0.3541, 0.3159, 0.8281], ["H", "2i", 0.3951, 0.5822, 0.386], ["H", "2i", 0.4547, 0.2181, 0.1311], ["H", "2i", 0.5082, 0.0938, 0.3599], ["H", "2i", 0.4452, 0.2924, 0.5393], ["O", "2i", 0.0418, 0.8349, 0.9074], ["O", "2i", 0.0403, 0.0964, 0.6885], ["O", "2i", 0.2975, 0.5478, 0.876], ["O", "2i", 0.3847, 0.1828, 0.8031]], "relaxed_in": "r²SCAN+rVV10", "starting_structure": "a measured one from the Crystallography Open Database"}, "ground_state": {"method": "r²SCAN+rVV10", "program": "dft", "energy_above_hull_meV_per_atom": 156, "magnetic_order": "none"}, "notes_on_the_results": {"notes": ["By Löwdin's projections, O1's p orbital along the axis of Vzz holds 1.28 electrons, and the two across it 1.69 each on average; O2's p orbital along the axis of Vzz holds 1.92 electrons, and the two across it 1.50 each on average; O4's p orbital along the axis of Vzz holds 1.90 electrons, and the two across it 1.50 each on average. These counts move charge from anions to cations, so they compare only between sites with like neighbours, and to about 0.03 electron. In our tests such counts followed large changes of a gradient, but not always those of about 10%.", "Where the asymmetry is near 1, Vzz's sign and axis say little.", "The remaining notes are on the crystal's structure and ground state.", "Its volume ends 7% smaller than in the measured structure from which it began. The calculation leaves out thermal and zero-point expansion."]}, "run_times": {"this_property": ["r²SCAN+rVV10 single point with electric field gradients (48 atoms, 112 k-points): 28 s on 16 vCPUs (Intel Xeon).", "r²SCAN+rVV10 single point (48 atoms, 112 k-points): 45 s on 16 vCPUs (Intel Xeon).", "Together these used 19 vCPU-minutes."]}}